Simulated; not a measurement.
{"formula": "SrLaNi2Sn4", "space_group": "Amm2", "property": "Mössbauer parameters", "of": {"nucleus": "119Sn"}, "method": {"name": "r²SCAN", "program": "dft", "known_error": "In our tests its isomer shifts missed 27 measured ones by 0.12 mm/s on average, and its splittings were typically a quarter off, and too large for tin(II)."}, "notes": ["The parameters are for atoms at rest. Velocities are for the γ ray of 23.87 keV. The splitting has the sign of eQVzz, for the excited level's tabulated quadrupole moment Q of −132 mb (Stone, IAEA, INDC(NDS)-0833, 2021). A site's number counts its element's sites in the structure's order.", "The isomer shift is against CaSnO₃ or SnO₂, from the density at the nucleus by a straight line that is fitted to the measured shifts of 27 sites. How well it ranks similar crystals hasn't been tested.", "Spin–orbit coupling is left out, which can move the gradients at and beside Sn. In our tests it moved some heavy elements' by next to nothing, and Bi's in Bi₂Se₃ by over half."], "values": {"sites": {"Sn1": {"isomer_shift_mm_per_s": 1.76, "quadrupole_splitting_mm_per_s": 1.2, "Vzz_1e21_V_per_m2": -14.1, "asymmetry": 0.38, "Vzz_axis": "along c"}, "Sn2": {"isomer_shift_mm_per_s": 1.92, "quadrupole_splitting_mm_per_s": -0.76, "Vzz_1e21_V_per_m2": 9.12, "asymmetry": 0.11, "Vzz_axis": "along a"}, "Sn3": {"isomer_shift_mm_per_s": 1.99, "quadrupole_splitting_mm_per_s": -0.76, "Vzz_1e21_V_per_m2": 9.11, "asymmetry": 0.12, "Vzz_axis": "along a"}, "Sn4": {"isomer_shift_mm_per_s": 1.75, "quadrupole_splitting_mm_per_s": 1.16, "Vzz_1e21_V_per_m2": -14.0, "asymmetry": 0.12, "Vzz_axis": "along c"}}, "mean_isomer_shift_mm_per_s": 1.86}, "structure": {"cell": {"a": 4.537, "b": 4.553, "c": 18.528}, "sites": [["Sr", "2a", 0, 0, 0], ["La", "2b", 0.5, 0, 0.2209], ["Ni", "2a", 0, 0, 0.7889], ["Ni", "2b", 0.5, 0, 0.4253], ["Sn", "2a", 0, 0, 0.3589], ["Sn", "2a", 0, 0, 0.6553], ["Sn", "2b", 0.5, 0, 0.5616], ["Sn", "2b", 0.5, 0, 0.8578]], "relaxed_in": "r²SCAN", "starting_structure": "a calculated one from the Open Quantum Materials Database"}, "ground_state": {"method": "r²SCAN", "program": "dft", "energy_above_hull_meV_per_atom": 0, "magnetic_order": "none"}, "notes_on_the_results": {"notes": ["By Löwdin's projections, Sn1's valence shell holds 1.39 s and 2.89 p electrons, of which the p orbital along the axis of Vzz holds 1.11 electrons, and the two across it 0.89 each on average; Sn2's valence shell holds 1.36 s and 2.91 p electrons, of which the p orbital along the axis of Vzz holds 0.87 electrons, and the two across it 1.02 each on average; Sn4's valence shell holds 1.39 s and 2.89 p electrons, of which the p orbital along the axis of Vzz holds 1.11 electrons, and the two across it 0.89 each on average. These counts move charge from anions to cations, so they compare only between sites with like neighbours, and to about 0.03 electron. In our tests such counts followed large changes of a gradient, but not always those of about 10%. In a few test crystals an s electron was worth about +3.6 mm/s of shift, and a p electron −0.4."]}, "run_times": {"this_property": ["r²SCAN single point with electric field gradients, 2 runs (8 atoms): 31 s (1,008 k-points) and 46 s (1,944 k-points) on 16 vCPUs (AMD EPYC).", "r²SCAN single point (8 atoms, 448 k-points): 77 s on 4 vCPUs (AMD EPYC).", "Together these used 26 vCPU-minutes."]}}